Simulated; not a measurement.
{"formula": "Zr4TiCo", "space_group": "P4/mcc", "property": "orbital make-up of the electronic states", "method": {"name": "r²SCAN, with Löwdin's projections of the states", "program": "our DFT code", "known_error": "In our tests on 61 crystals, our DFT code and VASP agreed within 0.05 eV on a centre and 1 point on a share nine times in ten, but another choice of orbitals often changes a share by 10 to 60% of itself, and typically moves a centre by 0.1 eV, or by 0.3 for an early metal's d and 0.7 for a metal's p."}, "notes": ["Our DFT code projects the states on free atoms' orbitals, made orthogonal by Löwdin's method, and our own script averages over energy, so counts and shares are approximate.", "A shell's centre is the mean energy of the middle 80% of its filled states, over all its element's atoms, and its marks are the means around their 10% and 90% points. Its count includes its share of the bonds, so a formally empty shell has one too.", "Energies are from the Fermi level, and states are counted down to −12 eV, or −17 for Zr 4d and Ti 3d. A shell may have gaps between its marks, so its centre is a mean and needn't be a level. Weight in a distant band can pull a mark far out, and the centre too.", "Densities of states are of both spins, and are converged to about 5%, except beside narrow peaks and in dips. Those at the Fermi level are averaged over about 0.1 eV, so beside a steep edge they take in its tail.", "The rest of the states lies in shells that aren't named, such as most elements' outer s, or in no orbital, as between the atoms. Most metals' empty p shells aren't projected on, so their neighbours' counts and shares take in part of that weight.", "The remaining notes are on the crystal's structure and ground state.", "r²SCAN puts the magnetic metals Cr, Fe and Co too low in energy beside many of their compounds, so one that has been made can seem unstable, most of all where that element is among its competing phases."], "structure": {"cell": {"a": 6.568, "c": 5.601}, "sites": [["Zr", "8m", 0.1853, 0.354, 0], ["Ti", "2a", 0, 0, 0.25], ["Co", "2c", 0.5, 0.5, 0.25]], "relaxed_in": "r²SCAN", "starting_structure": "a calculated one from the Alexandria database"}, "values": {"filled_shells": {"Zr 4d": {"electrons_per_atom": 3.1, "centre_eV": -1.52, "lower_mark_eV": -3.1, "upper_mark_eV": -0.3}, "Ti 3d": {"electrons_per_atom": 3.0, "centre_eV": -1.06, "lower_mark_eV": -2.3, "upper_mark_eV": -0.3}, "Co 3d": {"electrons_per_atom": 7.9, "centre_eV": -2.13, "lower_mark_eV": -3.0, "upper_mark_eV": -1.0}}, "states_at_the_fermi_level_per_eV_per_atom": 0.94, "mean_states_per_eV_per_atom_in_ranges_from_the_fermi_level": {"−1.5 to 0 eV": 1.25, "−0.3 to 0 eV": 0.95, "0 to 0.3 eV": 1.13, "0 to 1.5 eV": 1.19}, "shares_at_the_fermi_level_percent": {"Zr 4d": 66, "Ti 3d": 15, "Co 3d": 7, "the rest": 11}, "states_at_the_fermi_level_per_eV_per_atom_of_its_element": {"Zr 4d": 0.94, "Ti 3d": 0.86, "Co 3d": 0.42}}, "ground_state": {"method": "r²SCAN", "program": "our DFT code", "energy_above_hull_meV_per_atom": 136, "magnetic_order": "none"}, "notes_on_the_results": {"notes": ["Within 1.5 eV of the Fermi level the density of states, per eV and atom and averaged over about 0.1 eV, is highest (2.14) at −0.60 eV. It stays above half of that from −1.03 to −0.28 eV. Within 1.5 eV of the Fermi level it is lowest (0.77) at +1.25 eV."]}, "run_times": {"this_property": ["Our DFT code, r²SCAN single point with density of states (12 atoms, 252 k-points, 1,200-point k-mesh for the density of states): 32 s on 16 vCPUs (Intel Xeon)."]}}